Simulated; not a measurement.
{"formula": "Sc2C", "space_group": "Fd-3m", "property": "plasma frequency and Fermi velocity", "method": {"name": "r²SCAN", "program": "The DFT code and BoltzTraP2 26.3.1", "known_error": "In our tests on 28 metals, its plasma frequencies missed the measured ones by 13% in the median and were mostly too high, most of all in the magnets Fe and FeSn, at 1.7 and 2.6 times the measured."}, "notes": ["BoltzTraP2 interpolated the bands from 45 irreducible k-points. The sums over the Fermi surface are at 300 K, without spin–orbit coupling. The plasma frequency is Drude's, unscreened. All electrons are taken to have one mean free path λ, which isn't calculated. Correlations that make electrons heavier are left out."], "structure": {"origin_choice": 2, "cell": {"a": 9.466}, "sites": [["Sc", "32e", 0.2414, 0.2414, 0.2414], ["C", "16c", 0, 0, 0]], "relaxed_in": "r²SCAN", "starting_structure": "a calculated one from the Alexandria database"}, "values": {"plasma_frequency_eV": 1.24, "rms_fermi_velocity_1e5_m_per_s": 1.42, "resistivity_times_mean_free_path_1e-16_ohm_m2": 48.6}, "ground_state": {"method": "r²SCAN", "program": "dft", "energy_above_hull_meV_per_atom": 0, "magnetic_order": "none"}, "notes_on_the_results": {"notes": ["On their own k-mesh, these sums have 0.52 states per eV and atom at the Fermi level."]}, "run_times": {"this_property": ["r²SCAN single point with band energies, 2 runs (12 atoms, 6×6×6 k-mesh): 12 s (bands at 20 k-points) and 15 s (bands at 45 k-points) on 4 vCPUs (AMD EPYC).", "r²SCAN single point with band energies (12 atoms, 6×6×6 k-mesh, bands at 320 k-points): 16 s on 16 vCPUs (AMD EPYC).", "BoltzTraP2, band interpolation and Boltzmann transport, 2 runs (12 atoms, 6 bands): 3 s (20 irreducible k-points) and 3 s (45 irreducible k-points) on 4 vCPUs (Intel Xeon).", "Together these used 6.5 vCPU-minutes."]}}